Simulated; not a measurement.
{"formula": "AuBi2As", "space_group": "R3m", "property": "plasma frequency and Fermi velocity", "method": {"name": "r²SCAN+rVV10", "program": "The DFT code and BoltzTraP2 26.3.1", "known_error": "In our tests on 28 metals, its plasma frequencies missed the measured ones by 13% in the median and were mostly too high, most of all in the magnets Fe and FeSn, at 1.7 and 2.6 times the measured."}, "notes": ["BoltzTraP2 interpolated the bands from 264 irreducible k-points. The sums over the Fermi surface are at 300 K, without spin–orbit coupling. The plasma frequency is Drude's, unscreened. All electrons are taken to have one mean free path λ, which isn't calculated. Correlations that make electrons heavier are left out."], "structure": {"cell": {"a": 4, "c": 22.371}, "sites": [["Au", "3a", 0, 0, 0], ["Bi", "3a", 0, 0, 0.2486], ["Bi", "3a", 0, 0, 0.4158], ["As", "3a", 0, 0, 0.8313]], "relaxed_in": "r²SCAN+rVV10", "starting_structure": "a calculated one from the Alexandria database"}, "values": {"plasma_frequency_eV": 6.01, "rms_fermi_velocity_1e5_m_per_s": 9.48, "resistivity_times_mean_free_path_1e-16_ohm_m2": 14.1, "lowest_plasma_frequency_eV": 5.49, "highest_plasma_frequency_eV": 6.92, "resistivity_times_mean_free_path_along_best_axis_1e-16_ohm_m2": 11.5, "resistivity_times_mean_free_path_along_worst_axis_1e-16_ohm_m2": 15.9}, "ground_state": {"method": "r²SCAN+rVV10", "program": "dft", "energy_above_hull_meV_per_atom": 115, "magnetic_order": "none"}, "notes_on_the_results": {"notes": ["The plasma frequency is 5.49 eV in the ab plane and 6.92 along c, with a root mean square of 6.01. On their own k-mesh, these sums have 0.40 states per eV and atom at the Fermi level.", "The resistivity times λ is 15.9 × 10⁻¹⁶ Ω m² in the ab plane and 11.5 along c, with a harmonic mean of 14.1."]}, "run_times": {"this_property": ["r²SCAN+rVV10 single point with band energies, 3 runs (4 atoms, 500 k-points): from 22 s (bands at 98 k-points) to 36 s (bands at 320 k-points) on 4 vCPUs (Intel Xeon), summing to 88 s.", "BoltzTraP2, band interpolation and Boltzmann transport, 2 runs (4 atoms, 4 bands): 6 s (98 irreducible k-points) and 8 s (264 irreducible k-points) on 4 vCPUs (AMD EPYC).", "Together these used 6.8 vCPU-minutes."]}}